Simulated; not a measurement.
{"formula": "Sb3O4F", "space_group": "P2/c", "property": "elastic stiffness", "method": {"name": "r²SCAN, from the stresses under small strains with the atoms relaxed, at 0 K", "program": "dft", "known_error": "In our tests of r²SCAN on semiconductors and insulators without moments, the bulk modulus was typically 6% from the measured one (167 crystals), and the shear modulus 4%, mostly too high (57)."}, "notes": ["The values leave out spin–orbit coupling.", "The remaining notes are on the crystal's structure and ground state.", "The gap in r²SCAN is typically 20 to 30% too narrow, by our tests."], "caution": "Some of these results are doubtful; see the notes after them.", "structure": {"cell": {"a": 9.475, "b": 5.047, "c": 5.517, "beta": 89.67}, "sites": [["Sb", "2e", 0, 0.1892, 0.25], ["Sb", "4g", 0.3145, 0.2779, 0.6532], ["O", "4g", 0.1177, 0.095, 0.5862], ["O", "4g", 0.2397, 0.4344, 0.9533], ["F", "2f", 0.5, 0.4359, 0.25]], "relaxed_in": "r²SCAN", "starting_structure": "a calculated one from the Materials Project"}, "values": {"bulk_modulus_GPa": null, "shear_modulus_GPa": null, "young_modulus_GPa": null, "poisson_ratio": null, "elastically_stable": null, "elastic_constants_GPa": null, "density_g_per_cm3": 5.64}, "ground_state": {"method": "r²SCAN", "program": "dft", "energy_above_hull_meV_per_atom": 15, "magnetic_order": "none"}, "notes_on_the_results": {"notes": ["Two cells with opposite strains lie on average 0.16 meV per atom lower than they would if their stress were linear in the strain, so the stresses give no reliable elastic constants. That happens where the structure is a shallow saddle at 0 K, so that a small strain of either sign tips its atoms off their places.", "A linear fit to the stresses all the same gives, in GPa, C₁₁ = 98.4, C₁₂ = 21.1, C₁₃ = 18.0, C₂₂ = 41.3, C₂₃ = 10.8, C₃₃ = 103, C₄₄ = 17.9, C₅₅ = 18.8, C₆₆ = 5.5, C₁₅ = 11.7, C₂₅ = −3.2, C₃₅ = 17.2, C₄₆ = −5.3 (atoms relaxed under strains of about 1%, x along a and y in the plane of a and b). Hill's mean of those gives a bulk modulus of 34.5 GPa and a shear modulus of 15.7 GPa. These numbers may be far off, and don't count as results.", "The remaining notes are on the crystal's structure and ground state.", "Learned potentials relaxed some other structures of this formula and put them higher, and DFT didn't calculate them, so one may still be lower."]}, "run_times": {"this_property": ["r²SCAN relaxation in a fixed cell for the elastic constants, 4 runs (16 atoms, 72 k-points, 6 steps): 36 s to 2.4 min each on 4 vCPUs, summing to 4.8 min.", "r²SCAN relaxation in a fixed cell for the elastic constants, 4 runs (16 atoms, 72 k-points): from 10 s (3 steps) to 2.3 min (12 steps) on 16 vCPUs, summing to 3.2 min.", "r²SCAN relaxation in a fixed cell for the elastic constants (16 atoms, 72 k-points, 10 steps): 4 s on one H100 GPU.", "Together these used 70 vCPU-minutes and 4 s of an H100."]}}